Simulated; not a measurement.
{"formula": "Cs5GeP3", "space_group": "Pnma", "property": "electric field gradients and quadrupole couplings", "method": {"name": "r²SCAN+rVV10", "program": "dft", "known_error": "In our tests on 74 crystals, 83 quadrupole couplings of various elements lay typically 10% from the measured ones, and within 25% four times in five, though small ones can be far off."}, "notes": ["The gradients are for atoms at rest. Vzz is the tensor's principal value of largest size. A coupling is the size of eQVzz/h, for the isotope's tabulated quadrupole moment Q (Stone, IAEA, INDC(NDS)-0833, 2021). A site's number counts its element's sites in the structure's order."], "caution": "Some of these results are doubtful; see the notes after them.", "structure": {"cell": {"a": 14.172, "b": 5.95, "c": 15.508}, "sites": [["Cs", "4c", 0.0468, 0.25, 0.1554], ["Cs", "4c", 0.0627, 0.25, 0.4517], ["Cs", "4c", 0.1202, 0.25, 0.6876], ["Cs", "4c", 0.2762, 0.25, 0.2954], ["Cs", "4c", 0.3546, 0.25, 0.5508], ["Ge", "4c", 0.261, 0.25, 0.9348], ["P", "4c", 0.103, 0.25, 0.9139], ["P", "4c", 0.3084, 0.25, 0.0739], ["P", "4c", 0.3663, 0.25, 0.8241]], "relaxed_in": "r²SCAN+rVV10", "starting_structure": "a measured one from the Crystallography Open Database"}, "values": {"sites": {"Cs1": {"Vzz_1e21_V_per_m2": 2.73, "asymmetry": 0.4, "Vzz_axis": "towards a neighbouring P", "isotope": "133Cs", "quadrupole_coupling_size_MHz": 0.227, "highest_NQR_line_MHz": 0.048}, "Cs2": {"Vzz_1e21_V_per_m2": 6.48, "asymmetry": 0.56, "Vzz_axis": "at 81° to its shortest bond (to P)", "isotope": "133Cs", "quadrupole_coupling_size_MHz": 0.537, "highest_NQR_line_MHz": 0.111}, "Cs3": {"Vzz_1e21_V_per_m2": 5.37, "asymmetry": 0.2, "Vzz_axis": "along b", "isotope": "133Cs", "quadrupole_coupling_size_MHz": 0.445, "highest_NQR_line_MHz": 0.095}, "Cs4": {"Vzz_1e21_V_per_m2": -9.69, "asymmetry": 0.96, "Vzz_axis": "along b", "isotope": "133Cs", "quadrupole_coupling_size_MHz": 0.804, "highest_NQR_line_MHz": 0.155}, "Cs5": {"Vzz_1e21_V_per_m2": 7.87, "asymmetry": 0.44, "Vzz_axis": "at 55° to its shortest bond (to P)", "isotope": "133Cs", "quadrupole_coupling_size_MHz": 0.653, "highest_NQR_line_MHz": 0.137}, "Ge": {"Vzz_1e21_V_per_m2": 14.9, "asymmetry": 0.07, "isotope": "73Ge", "quadrupole_coupling_size_MHz": 70.5, "highest_NQR_line_MHz": 11.8}, "P1": {"Vzz_1e21_V_per_m2": -7.44, "asymmetry": 0.77}, "P2": {"Vzz_1e21_V_per_m2": -6.52, "asymmetry": 0.82}, "P3": {"Vzz_1e21_V_per_m2": 7.37, "asymmetry": 0.9}}}, "ground_state": {"method": "r²SCAN+rVV10", "program": "dft", "energy_above_hull_meV_per_atom": 0, "magnetic_order": "none"}, "notes_on_the_results": {"notes": ["Where the asymmetry is near 1, Vzz's sign and axis say little.", "The remaining notes are on the crystal's structure and ground state.", "At its size, the gap in r²SCAN+rVV10 is typically 20 to 40% too narrow, by our tests, and can be under half the real one."]}, "run_times": {"this_property": ["r²SCAN+rVV10 single point with electric field gradients (36 atoms, 32 k-points): 38 s on 16 vCPUs (AMD EPYC)."]}}